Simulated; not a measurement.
{"formula": "CsNiHfS3", "space_group": "P-1", "property": "altermagnetism and spin splitting", "method": {"name": "r²SCAN", "program": "dft", "known_error": "Its classing of a given order agreed with a second analysis for all 137 antiferromagnets in our tests, so it is as sure as the calculated order and structure."}, "notes": ["The values leave out spin–orbit coupling.", "The remaining notes are on the crystal's structure and ground state.", "r²SCAN's large moments can open a gap in a chalcogenide or pnictide of Fe, Co or Ni that is really a metal, as FeSe is, though a real gap may also be over twice as wide.", "r²SCAN can choose the wrong magnetic order, or give one to a crystal that really has none."], "structure": {"cell": {"a": 3.727, "b": 9.114, "c": 9.594, "alpha": 63.87, "beta": 89.81, "gamma": 89.65}, "sites": [["Cs", "2i", 0.2431, 0.2706, 0.2556], ["Ni", "2i", 0.2199, 0.42, 0.5921], ["Hf", "2i", 0.2461, 0.8139, 0.1622], ["S", "2i", 0.2519, 0.3689, 0.8513], ["S", "2i", 0.2526, 0.9798, 0.8577], ["S", "2i", 0.2678, 0.7037, 0.4494]], "relaxed_in": "r²SCAN", "starting_structure": "a calculated one from the Alexandria database"}, "values": {"is_altermagnet": false, "largest_spin_moment_within_a_sphere_μB": 0.82}, "ground_state": {"method": "r²SCAN", "program": "dft", "energy_above_hull_meV_per_atom": 0, "magnetic_order": "antiferromagnetic"}, "notes_on_the_results": {"notes": ["In the calculated order, spins are parallel out to 2.38 Å, and opposed in all of the Ni–Ni pairs at 2.71 Å and in all at 3.73 Å. The real crystal's pattern can be another.", "It isn't an altermagnet, since a translation takes one spin's atoms to the other's, which makes the two spins' bands the same at every k-point. None of the orders that were searched is one.", "The remaining notes are on the crystal's structure and ground state.", "The crystal's relaxation began in space group P2_1/m with 12 atoms in the primitive cell, and didn't keep that symmetry.", "Against the structure on which the magnetic orders were first compared, the lowest one's relaxation shifts atoms by up to 0.11 Å."]}}